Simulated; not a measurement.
{"formula": "MgInSn6", "space_group": "P4/mmm", "property": "orbital make-up of the electronic states", "method": {"name": "r²SCAN, with Löwdin's projections of the states", "program": "our DFT code", "known_error": "In our tests on 61 crystals, our DFT code and VASP agreed within 0.05 eV on a centre and 1 point on a share nine times in ten, but another choice of orbitals often changes a share by 10 to 60% of itself, and typically moves a centre by 0.1 eV, or by 0.3 for an early metal's d and 0.7 for a metal's p."}, "notes": ["Our DFT code projects the states on free atoms' orbitals, made orthogonal by Löwdin's method, and our own script averages over energy, so counts and shares are approximate.", "A shell's centre is the mean energy of the middle 80% of its filled states, over all its element's atoms, and its marks are the means around their 10% and 90% points. Its count includes its share of the bonds, so a formally empty shell has one too.", "Energies are from the Fermi level, and states are counted down to −17 eV. A shell may have gaps between its marks, so its centre is a mean and needn't be a level. Weight in a distant band can pull a mark far out, and the centre too.", "Densities of states are of both spins, and are converged to about 5%, except beside narrow peaks and in dips. Those at the Fermi level are averaged over about 0.1 eV, so beside a steep edge they take in its tail.", "The rest of the states lies in shells that aren't named, such as most elements' outer s, or in no orbital, as between the atoms. Most metals' empty p shells aren't projected on, so their neighbours' counts and shares take in part of that weight.", "These states are calculated without spin–orbit coupling, which would split In 5p and Sn 5p.", "The remaining notes are on the crystal's structure and ground state.", "r²SCAN puts grey tin, the reference for Sn, about 0.1 eV per atom too far below white tin, the metal (against the real difference in Mehl et al., arXiv:2010.07168). So a metal's formation energy can be about 0.1 eV too high for each Sn atom, as our fit to measured intermetallics also finds, with a wide scatter. That changes its energy above the hull only where elemental Sn is a competing phase."], "structure": {"cell": {"a": 4.548, "c": 10.174}, "sites": [["Mg", "1a", 0, 0, 0], ["In", "1b", 0, 0, 0.5], ["Sn", "1c", 0.5, 0.5, 0], ["Sn", "1d", 0.5, 0.5, 0.5], ["Sn", "4i", 0, 0.5, 0.2393]], "relaxed_in": "r²SCAN", "starting_structure": "a calculated one from the Alexandria database"}, "values": {"filled_shells": {"In 5s": {"electrons_per_atom": 1.5, "centre_eV": -4.36, "lower_mark_eV": -8.5, "upper_mark_eV": -0.9}, "In 5p": {"electrons_per_atom": 1.6, "centre_eV": -4.23, "lower_mark_eV": -9.4, "upper_mark_eV": -0.6}, "Sn 5s": {"electrons_per_atom": 1.7, "centre_eV": -6.61, "lower_mark_eV": -10.0, "upper_mark_eV": -1.8}, "Sn 5p": {"electrons_per_atom": 2.5, "centre_eV": -3.26, "lower_mark_eV": -8.2, "upper_mark_eV": -0.6}}, "states_at_the_fermi_level_per_eV_per_atom": 0.51, "mean_states_per_eV_per_atom_in_ranges_from_the_fermi_level": {"−1.5 to 0 eV": 0.46, "−0.3 to 0 eV": 0.51, "0 to 0.3 eV": 0.43, "0 to 1.5 eV": 0.5}, "shares_at_the_fermi_level_percent": {"Sn 5p": 67, "Sn 5s": 12, "In 5p": 8, "In 5s": 4, "the rest": 9}, "states_at_the_fermi_level_per_eV_per_atom_of_its_element": {"In 5s": 0.17, "In 5p": 0.31, "Sn 5s": 0.083, "Sn 5p": 0.45}}, "ground_state": {"method": "r²SCAN", "program": "our DFT code", "energy_above_hull_meV_per_atom": 183, "magnetic_order": "none"}, "notes_on_the_results": {"notes": ["Within 1.5 eV of the Fermi level the density of states, per eV and atom and averaged over about 0.1 eV, is highest (0.56) at the upper end of that range. Within 1.5 eV of the Fermi level it is lowest (0.40) at −1.10 eV."]}, "run_times": {"this_property": ["Our DFT code, r²SCAN single point with density of states (8 atoms, 256 k-points, 1,575-point k-mesh for the density of states): 16 s on 16 vCPUs (AMD EPYC)."]}}